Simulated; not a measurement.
{"formula": "La3Te4", "space_group": "I-43d", "property": "sound speeds, the Debye temperature, and rough estimates of the thermal conductivity", "method": {"name": "Christoffel's equation for sound, starting from the crystal as relaxed in PBE+D3", "program": "dft", "run_in": "PBE+D3", "by_quantity": ["Debye temperature, longitudinal speed of sound, transverse speed of sound: PBE+D3, from the elastic constants"], "in_general": "The elastic constants, from strained cells in the ground state's own method, give the speeds and the Debye temperature. Cahill's model gives the conductivity of a glass, and Slack's formula a rough one for the crystal, with no scattering calculated and the anharmonicity guessed from Poisson's ratio. In our test on 51 measured crystals, with r²SCAN's elastic constants, Slack's was typically off by a factor of 2.6, either way. The ground state's own program gives the stresses. Our own scripts fit the elastic constants to them, and apply the published formulas."}, "structure": {"cell": {"a": 9.548}, "sites": [["La", "12a", 0.375, 0, 0.25], ["Te", "16c", 0.0768, 0.0768, 0.0768]], "relaxed_in": "PBE+D3", "starting_structure": "a measured one from the Crystallography Open Database"}, "values": {"longitudinal_sound_speed_of_a_polycrystal_in_km/s": 3.68, "shear_sound_speed_of_a_polycrystal_in_km/s": 2.01, "Debye_mean_of_the_sound_speeds_in_km/s": 2.24, "highest_sound_speed_in_any_direction_in_km/s": 3.86, "lowest_sound_speed_in_any_direction_in_km/s": 1.87, "acoustic_impedance_of_a_polycrystal_in_MRayl": 26.0, "Debye_temperature_from_the_elastic_constants_in_K": 212, "least_lattice_thermal_conductivity_at_300_K_by_Cahill's_model_in_W/(m_K)": 0.42, "lattice_thermal_conductivity_at_300_K_by_Slack's_formula_in_W/(m_K)": null}, "notes_on_the_results": {"notes": ["Sound, from the elastic constants by the DFT code's PBE+D3: in a polycrystal 3.68 km/s lengthwise and 2.01 in shear, from a bulk modulus of 57.5 GPa, a shear modulus of 28.6 GPa and a density of 7.07 g/cm³. Its acoustic impedance is 26.0 MRayl.", "The three waves' speeds in km/s are 3.86, 1.87 and 1.87 along a. Over all directions they range from 1.87 to 3.86.", "Debye temperature: 212 K, from a mean speed of 2.24 km/s, which is over the single crystal's directions and weights the slowest waves most.", "Cahill's model gives 0.42 W/(m K) at 300 K for the conductivity that its lattice would have as a glass, which is roughly the least that it could have.", "In PBE+D3 it is a metal, whose electrons carry and scatter heat, so Slack's estimate is left out."]}, "run_times": {"this_calculation": ["PBE+D3 relaxation in a fixed cell for the elastic constants, 2 runs (14 atoms, 8×8×8 k-mesh, 5 steps): 1.8 to 2.3 min each on 16 vCPUs (AMD EPYC)."]}}